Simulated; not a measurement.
{"step": "cyclo[CH2CH2CH2CH2CHCH]* → cyclo[CH2CH2CH2CHCHCH]* + H*", "face": "Ir(211)", "about": "Part of a network of reactions for the thermal atomic layer deposition of Ir on itself. The slab was cut from the crystal at rev-vdW-DF2's lattice (a = 3.859 Å), and is 8.5 Å thick, with its lowest 50% of atoms held. It has (111) terraces three atoms wide, between (100) steps. In rev-vdW-DF2's tests of this slab with Cl, CO and an adatom, a finer k-mesh than the energies' moved an energy of adsorption by up to 0.008 eV (0.4%), a wider cell (where the site was the same) by 0.009 eV (0.5%), and more held layers by 0.02 eV (1.2%), where the percentages are of those energies' mean size.", "method": "Plane-wave PAW DFT in our DFT code. rev-vdW-DF2 made the structures and vibrations, from starts that learned potentials proposed, and r²SCAN+rVV10, optB88-vdW and RPBE are single points on those structures. optB88-vdW is close kin to rev-vdW-DF2, so their agreement shows little, and RPBE has no dispersion, so it binds large fragments too weakly. A star marks what is adsorbed. Each fragment is alone in its cell on a clean face, where a film that grows is crowded and rough. Energies are electronic, with no zero-point energy unless they say so. The slab is Ir72, with its lowest 36 atoms held, in a cell of 1.09 nm² by 27.5 Å, with a dipole correction. Its k-mesh is 2×2 shifted for structures and 3×3 shifted for energies, which are extrapolated from a Gaussian smearing of 0.2 eV. Each energy had a search for lower electronic states. rev-vdW-DF2's also tested for a magnet, and the other methods have spin only where it found one. Wavenumbers are with the slab held still, so by the reduced mass the stretch of a bond to one of its atoms is too low, by up to about half where that atom is much the lighter. Reactants and products are each at their lowest found, and apart, from runs that aren't among those timed here. Free molecules and solids were relaxed in rev-vdW-DF2 too, in cells and meshes of their own, and each method has one cutoff for them and the slab. Atoms count as bonded within 1.22 times the sum of their covalent radii plus 0.1 Å, and hollows of different stacking aren't told apart.", "search": "The learned potential PET-MAD began 18 scans and 40 guesses with the bonds half made, and refined the lowest, which it also tried at 24 other places. Another learned potential climbed from 32 copies of the lowest tops. DFT tried 3 of the lowest paths, and a lower one may exist. Moves between sites and conformers are taken to be faster than the step. One calculator jumped between all these structures, which is the likely cause of any warning on its trajectory's energy.", "known_errors": ["Against 15 barriers of small molecules on Ru, Rh, Ir and NiAl, derived from measurements (three are those of functionals that match molecular beams, one of them RPBE), the mean absolute error was 0.41 eV (46% of the mean size) in rev-vdW-DF2, 0.50 (55%) in r²SCAN+rVV10, 0.35 (39%) in optB88-vdW and 0.16 (18%) in RPBE. On average rev-vdW-DF2 put the 7 from the gas 0.56 eV (77%) too low, the 5 splittings on the surface 0.29 eV (31%) too low and the 3 recombinations 0.28 eV (22%) too high. In rev-vdW-DF2, 29 differences between them of over 0.2 eV (0.87 on average) were 58% off, and 86% had the right sign. So rev-vdW-DF2 missed our pass mark (0.2 eV and 25%, with differences under 50% off and 85% right in sign). RPBE met it. Trends between faces are barely tested. No measured case had a halogen, a precursor or a large ligand, or was on Mo or a silicide.", "A random 162 steps were searched again on PET-MAD alone, about three times as hard and from another seed. In rev-vdW-DF2 its top was over 0.1 eV lower (about 14% of a typical barrier) in 24, and that much higher in 11. Only 10 of the lower ones were converged saddles that lead to the products, and those were at most 0.5 eV lower.", "As a test of the program alone, VASP made r²SCAN+rVV10 single points on the same structures for 1099 steps of smaller fragments without spin. Its barriers differed from our DFT code's by a mean 0.004 eV (0.6% of their mean size), and by at most 0.03."], "outcome": "The top is a saddle that was converged on DFT's forces, with a negative curvature along its mode. DFT relaxations from its two sides gave the structures before and after it. Those could stop at 0.05 eV/Å, so either may be a shelf and no true minimum.", "top_above_the_reactants_eV": {"rev-vdW-DF2": 0.17, "r²SCAN+rVV10": 0.16, "optB88-vdW": 0.23, "RPBE": 0.15, "range": "0.08 eV, 45% of their mean size (0.07 eV without RPBE)"}, "top_above_the_free_molecule_eV": {"rev-vdW-DF2": -1.92, "r²SCAN+rVV10": -2.32, "optB88-vdW": -1.81, "RPBE": -0.7, "range": "1.62 eV, 96% of their mean size (0.51 eV without RPBE)", "signs": "agree"}, "reaction_energy_eV": {"rev-vdW-DF2": -0.95, "r²SCAN+rVV10": -1.04, "optB88-vdW": -0.91, "RPBE": -0.82, "range": "0.22 eV, 24% of their mean size (0.13 eV without RPBE)", "signs": "agree"}, "rates": {"about": "By transition-state theory, at kT/h over the highest in free energy of the top and the two sides, with no tunnelling, diffusion or count of equivalent paths. Where two fragments meet, a constant is per site, and is to be multiplied by both coverages. The adsorbate's atoms vibrate harmonically on a rigid slab, with imaginary modes and those under 50 cm⁻¹ raised to that, which understates the entropy of what is loosely bound.", "°C": [200, 300, 400], "forward": {"rev-vdW-DF2_zero_point_change_to_the_top_eV": -0.08, "rev-vdW-DF2_prefactor_over_the_top_at_300_°C_per_s": "5.8e+12", "log10_rate_constant_per_s": {"rev-vdW-DF2": [11.7, 12.0, 12.1], "r²SCAN+rVV10": [11.9, 12.1, 12.2], "optB88-vdW": [11.1, 11.5, 11.7], "RPBE": [11.9, 12.1, 12.3], "range": [0.8, 0.6, 0.6], "range_without_RPBE": [0.8, 0.6, 0.5]}}, "backward": {"rev-vdW-DF2_zero_point_change_to_the_top_eV": 0.02, "rev-vdW-DF2_prefactor_over_the_top_at_300_°C_per_s": "9.1e+12", "log10_rate_constant_per_s": {"rev-vdW-DF2": [0.7, 2.9, 4.4], "r²SCAN+rVV10": [-0.1, 2.2, 3.8], "optB88-vdW": [0.6, 2.8, 4.3], "RPBE": [2.3, 4.2, 5.5], "range": [2.4, 2.0, 1.7], "range_without_RPBE": [0.8, 0.7, 0.6]}}, "from_the_gas": {"about": "Of an ideal gas that is trapped at every collision, and then either leaves or takes this step, on 15 sites a nm².", "collisions_per_site_and_s_at_10_Pa": [8900.0, 8100.0, 7500.0], "log10_chance_per_collision": {"rev-vdW-DF2": [0.0, 0.0, 0.0], "r²SCAN+rVV10": [0.0, 0.0, 0.0], "optB88-vdW": [0.0, 0.0, 0.0], "RPBE": [0.0, 0.0, 0.0], "range": [0.0, 0.0, 0.0], "range_without_RPBE": [0.0, 0.0, 0.0]}}}, "in_rev-vdW-DF2": {"apart": {"cyclo[CH2CH2CH2CH2CHCH]*": "C to 2 Ir; H to 1 Ir; C to 1 Ir", "cyclo[CH2CH2CH2CHCHCH]*": "C to 2 Ir; C to 1 Ir (×2)", "H*": "H to 2 Ir"}, "along_the_path": {"before": {"eV_against_the_top_on_the_structures_mesh": -0.01, "parting_C5–H7_Å": 1.23, "bonded": "C to 1 Ir (×3); H to 1 Ir"}, "top": {"eV_against_the_top_on_the_structures_mesh": 0.0, "parting_C5–H7_Å": 1.35, "bonded": "C to 1 Ir (×3); H to 1 Ir"}, "after": {"eV_against_the_top_on_the_structures_mesh": -0.68, "parting_C5–H7_Å": 2.5, "bonded": "C to 1 Ir (×3); H to 2 Ir"}}, "at_the_top": {"bonds_to_the_slab_Å": {"C1–Ir(s)": [2.1], "C3–Ir(s)": [2.26], "C5–Ir(s)": [2.31], "H7–Ir(s)": [1.75]}, "own_bonds_Å": {"C1–C3": 1.47, "C3–C5": 1.47, "C5–H7": 1.35, "C5–C8": 1.53, "C8–C11": 1.53, "C1–C14": 1.54, "C11–C14": 1.53}, "bader_charge_e": 0.04, "bader_charges_e": {"C1": -0.1, "C3": -0.11, "C5": -0.08, "C8": 0.05, "C11": 0.05, "C14": 0.04}, "work_function_eV": {"clean": 5.53, "with_it": 4.39}, "d_band_centre_of_the_bonded_atoms_when_clean_eV": -1.9, "largest_move_of_a_slab_atom_Å": 0.13, "wavenumbers_cm-1": "299i 43 62 88 155 205 272 351 414 450 515 547 633 705 791 835 846 874 895 941 966 1026 1039 1086 1112 1145 1183 1206 1246 1285 1300 1308 1310 1323 1357 1427 1436 1440 1705 2918 2932 2941 2970 2972 2980 2989 2990 3036", "structure_Å": "C1 0.00 0.00 2.05; H2 1.06 0.24 2.23; C3 -0.80 1.21 1.81; H4 -0.22 2.12 1.63; C5 -2.14 1.40 2.39; H6 -2.22 2.40 2.84; H7 -3.14 1.70 1.54; C8 -2.69 0.27 3.26; H9 -3.19 -0.49 2.62; H10 -3.45 0.67 3.94; C11 -1.55 -0.40 4.02; H12 -1.02 0.34 4.65; H13 -1.95 -1.18 4.70; C14 -0.57 -1.04 3.03; H15 0.27 -1.53 3.55; H16 -1.10 -1.84 2.49; Ir(s) -0.17 -0.60 0.04; Ir(s) -2.27 1.23 0.10"}}, "notes": ["No barrier was sought between the gas and its adsorbed state."], "run_times": ["a search for a fragment's poses with the learned potential PET-MAD (88 atoms): 484 s on 16 vCPUs (AMD EPYC).", "a search for a step's saddles with the learned potential PET-MAD (88 atoms): 1,109 s on 16 vCPUs (AMD EPYC).", "rev-vdW-DF2 search for a saddle and its ends in our DFT code, with the learned potential PET-MAD choosing the steps, 2 runs (88 atoms): 877 to 1,629 s each on 16 vCPUs (AMD EPYC, Intel Xeon).", "rev-vdW-DF2 relaxation of a slab in our DFT code (72 atoms): 37 s on 16 vCPUs (AMD EPYC).", "rev-vdW-DF2 single point on a slab in our DFT code, with a search for lower electronic states, 3 runs (72 to 88 atoms): 43 to 546 s each on 16 vCPUs (AMD EPYC).", "r²SCAN+rVV10 single point on a slab in our DFT code, with a search for lower electronic states, 2 runs (72 to 88 atoms): 302 to 323 s each on 16 vCPUs (AMD EPYC).", "optB88-vdW single point on a slab in our DFT code, with a search for lower electronic states, 2 runs (72 to 88 atoms): 65 to 76 s each on 16 vCPUs (AMD EPYC).", "RPBE single point on a slab in our DFT code, with a search for lower electronic states, 2 runs (72 to 88 atoms): 51 to 53 s each on 16 vCPUs (AMD EPYC).", "searches for saddles and their ends with a learned potential, and not DFT (88 atoms): 25 s on one shared H100.", "rev-vdW-DF2 force constants of an adsorbate by finite differences in our DFT code, 3 runs (88 atoms): 1,652 to 2,087 s each on 16 vCPUs (Intel Xeon)."]}